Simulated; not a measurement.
{"formula": "Cr3SeI4Cl3", "space_group": "P3m1", "property": "band gap", "method": {"name": "HSE06, without phonons or spin–orbit coupling, but for the values that name the coupling", "program": "dft", "known_error": "In our tests on 44 magnetic insulators of 3d metals, HSE06 missed the measured gap, mostly an edge of absorption, by 0.7 eV on average, and was usually too wide."}, "notes": ["The least direct gap is taken within one spin.", "HSE06's band edges were sought on its k-mesh, at points where the ground state's bands lie at or near their edges, and where its own levels pointed to a narrower gap. So a place that symmetry doesn't fix is usually taken from those bands, and is only rough.", "That is with the moments along c, and is only an estimate, since a magnet's band edges may be other states in the two methods.", "Coordinates of k are in the reciprocal axes of the conventional cell.", "The remaining notes are on the crystal's structure and ground state.", "r²SCAN+U+rVV10 can choose the wrong magnetic order, or give one to a crystal that really has none."], "structure": {"cell": {"a": 7.551, "c": 6.35}, "sites": [["Cr", "3d", 0.1547, 0.8453, 0], ["Se", "1a", 0, 0, 0.2299], ["I", "1b", "1/3", "2/3", 0.7484], ["I", "3d", 0.5012, 0.4988, 0.2384], ["Cl", "3d", 0.8506, 0.1494, 0.7917]], "relaxed_in": "r²SCAN+U+rVV10 (U = 1 eV on Cr)", "starting_structure": "a calculated one, made by putting other elements into a structure from the Materials Project or the Crystallography Open Database and relaxing it with the learned potential PET-OMat"}, "values": {"band_gap_eV": 1.67, "gap_type": "indirect", "valence_top_at": "Γ", "conduction_bottom_at": "near k = (0.46, 0, 0.27)", "least_direct_gap_eV": 1.95, "least_direct_gap_at": "near k = (0.46, 0, 0.27)", "band_gap_with_spin_orbit_eV": 1.51, "sizes_of_the_largest_moments_within_atomic_spheres_μB": {"Cr": 2.96, "Se": 0.24}}, "ground_state": {"method": "r²SCAN+U+rVV10", "program": "dft", "energy_above_hull_meV_per_atom": 41, "band_gap_eV": 1.01, "band_gap_with_spin_orbit_eV": 0.85, "magnetic_order": "ferromagnetic"}, "notes_on_the_results": {"notes": ["Both edges belong to the majority spin.", "The gap with spin–orbit coupling is HSE06's, less the 0.16 eV that the coupling takes from the gap in r²SCAN+U+rVV10 on this structure."]}, "run_times": {"this_property": ["HSE06 single point with band energies (11 atoms, 36 k-points, bands at 4 k-points, spin-polarised): 51 s on 16 vCPUs (AMD EPYC)."]}}